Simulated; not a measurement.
{"fragment": "CH3C", "formula": "C2H3", "face": "CoSi(100)", "about": "Part of a network of reactions for the thermal atomic layer deposition of CoSi on itself. The slab was cut from the crystal at rev-vdW-DF2's lattice (a = 4.419 Å), and is 7.5 Å thick, with its lowest 50% of atoms held and Co and Si outermost. In rev-vdW-DF2 it had the lowest surface energy, by only 1 to 3%, of 29 endings of 6 low-index faces that aren't polar, each in its smallest cell, at chemical potentials midway between those of the film's equilibria with its two neighbouring solids. In rev-vdW-DF2's tests of this slab with Cl, CO and an adatom, a finer k-mesh than the energies' moved an energy of adsorption by up to 0.008 eV (0.5%), a wider cell (where the site was the same) by 0.005 eV (0.3%), and more held layers by 0.01 eV (0.7%), where the percentages are of those energies' mean size. The clean slab has no moment in rev-vdW-DF2, but r²SCAN+rVV10 has a magnetic state that is 20 meV an atom lower, which isn't used.", "method": "Plane-wave PAW DFT. rev-vdW-DF2 made the structures and vibrations, from starts that learned potentials proposed, and r²SCAN+rVV10, optB88-vdW and RPBE are single points on those structures. optB88-vdW is close kin to rev-vdW-DF2, so their agreement shows little, and RPBE has no dispersion, so it binds large fragments too weakly. A star marks what is adsorbed. Each fragment is alone in its cell on a clean face, where a film that grows is crowded and rough. Energies are electronic, with no zero-point energy unless they say so. The slab is Co48Si48, with its lowest 48 atoms held, in a cell of 1.17 nm² by 22.5 Å, with a dipole correction. Its k-mesh is 2×2 shifted for structures and 3×3 for energies, which are extrapolated from a Gaussian smearing of 0.2 eV. Each energy had a search for lower electronic states. rev-vdW-DF2's also tested for a magnet, and the other methods have spin only where it found one. Free molecules and solids were relaxed in rev-vdW-DF2 too, in cells and meshes of their own, and each method has one cutoff for them and the slab. Atoms count as bonded within 1.22 times the sum of their covalent radii plus 0.1 Å, and hollows of different stacking aren't told apart. Wavenumbers are with the slab held still, so by the reduced mass the stretch of a bond to one of its atoms is too low, by up to about half where that atom is much the lighter.", "search": "The learned potential PET-MAD relaxed 40 starts, which were made by docking it at random sites. It then tried 16 changes to the lowest. Another learned potential relaxed 96 more starts. DFT relaxed 3 of the proposed structures.", "known_errors": ["Against 9 binding energies of H, O and small molecules on Ru, Rh and Ir, derived from measurements, the mean absolute error was 0.33 eV (29% of the mean size) in rev-vdW-DF2, 0.49 (43%) in r²SCAN+rVV10, 0.33 (29%) in optB88-vdW and 0.29 (25%) in RPBE. In rev-vdW-DF2, all of them were too strong. RPBE's error is mostly that of NH₃ and two alkanes, which it binds too weakly or not at all. In rev-vdW-DF2, 7 differences between them of over 0.2 eV (0.61 on average) were 25% off, and 100% had the right sign. So rev-vdW-DF2 missed our pass mark (0.2 eV and 25%, with differences under 50% off and 85% right in sign). Trends between faces are barely tested. No measured case had a halogen, a precursor or a large ligand, or was on Mo or a compound.", "A random 75 early fragments were searched again, about three times as hard and from another seed. In rev-vdW-DF2 that found a state over 0.1 eV lower (3% of a mean formation energy) in 6 of them, by at most 0.8 eV. The larger ones among them had had about 50 to 65 starts on PET-MAD, where later ones have 112."], "first_starts_that_became_something_else_on_PET-MAD": {"C2H2* + H*": 1}, "formation_energy_eV": {"reaction": "2 CH4(g) → CH3C* + 2.5 H2(g)", "rev-vdW-DF2": 1.81, "r²SCAN+rVV10": 1.88, "optB88-vdW": 1.8, "RPBE": 2.6, "range": "0.80 eV, 40% of their mean size (0.08 eV without RPBE)", "signs": "agree"}, "in_rev-vdW-DF2": {"bonded": "C to 2 Co and 2 Si", "bonds_to_the_slab_Å": {"C1–Si(s)": [1.82, 1.91], "C1–Co(s)": [2.15, 2.26]}, "own_bonds_Å": {"C1–C2": 1.52, "C2–H3": 1.1, "C2–H4": 1.1, "C2–H5": 1.1}, "bader_charge_e": -1.52, "bader_charges_e": {"C1": -1.58, "C2": 0.04, "H3": 0.01, "H4": 0.01, "H5": -0.0}, "work_function_eV": {"clean": 4.79, "with_it": 4.58}, "d_band_centre_of_the_bonded_atoms_when_clean_eV": -1.2, "largest_move_of_a_slab_atom_Å": 0.32, "wavenumbers_cm-1": "122 158 182 321 382 618 987 1019 1079 1347 1413 1420 2896 2952 2977", "poses_and_their_eV_above_it_on_the_structures_mesh": [["C to 2 Co and 2 Si", 0.0], ["C to 2 Co and 1 Si", 0.27]], "structure_Å": "C1 0.00 0.00 0.66; C2 -0.17 -0.47 2.10; H3 0.56 0.02 2.76; H4 -1.17 -0.24 2.48; H5 -0.02 -1.56 2.19; Co(s) -1.70 -0.22 -0.81; Si(s) 0.42 -1.22 -0.74; Si(s) -0.18 1.72 0.09; Co(s) 1.99 0.40 -0.04"}, "run_times": ["a search for a fragment's poses with the learned potential PET-MAD (101 atoms): 328 s on 16 vCPUs (AMD EPYC).", "relaxations with a learned potential, and not DFT (101 atoms): 14 s on one shared H100.", "rev-vdW-DF2 relaxation of a slab, 4 runs (96 to 101 atoms): 26 to 207 s each on 16 vCPUs (AMD EPYC, Intel Xeon).", "rev-vdW-DF2 single point on a slab, with a search for lower electronic states, 3 runs (96 to 101 atoms): 20 to 649 s each on 16 vCPUs (AMD EPYC).", "r²SCAN+rVV10 single point on a slab, with a search for lower electronic states, 2 runs (96 to 101 atoms): 140 to 198 s each on 16 vCPUs (AMD EPYC).", "optB88-vdW single point on a slab, with a search for lower electronic states, 2 runs (96 to 101 atoms): 38 to 68 s each on 16 vCPUs (AMD EPYC).", "RPBE single point on a slab, with a search for lower electronic states, 2 runs (96 to 101 atoms): 33 to 50 s each on 16 vCPUs (AMD EPYC).", "rev-vdW-DF2 force constants of an adsorbate by finite differences in the DFT code (101 atoms): 676 s on 16 vCPUs (AMD EPYC)."]}